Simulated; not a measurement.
{"formula": "BaCaSe2", "space_group": "R-3m", "property": "Bader charges", "method": {"name": "r²SCAN+rVV10, with Bader's analysis of the density", "program": "our DFT code", "known_error": "In our tests on over 100 crystals, our DFT code's and VASP's mean charges of an element differed by 0.01 e in the median, and by about 0.3 e at most, in perchlorates, where our DFT code's match a calculation with all the electrons."}, "notes": ["A Bader charge is not an oxidation state: in a salt it's usually smaller, and in an alloy it also counts how the atoms share the space.", "Our own script averages the atoms' charges, and gives any maximum of the density on a bond between two like atoms of a non-metal or metalloid to those atoms.", "The remaining notes are on the crystal's structure and ground state.", "The gap in r²SCAN+rVV10 is typically 20 to 30% too narrow, by our tests."], "structure": {"cell": {"a": 4.416, "c": 21.794}, "sites": [["Ba", "3a", 0, 0, 0], ["Ca", "3b", 0, 0, 0.5], ["Se", "6c", 0, 0, 0.241]], "relaxed_in": "r²SCAN+rVV10", "starting_structure": "a calculated one from the Alexandria database"}, "values": {"mean_charges_e": {"Ba": 1.41, "Ca": 1.52, "Se": -1.47}, "mean_basin_volumes_Å3": {"Ba": 27.4, "Ca": 14.5, "Se": 40.4}}, "ground_state": {"method": "r²SCAN+rVV10", "program": "our DFT code", "energy_above_hull_meV_per_atom": 40, "magnetic_order": "none"}, "run_times": {"this_property": ["Our DFT code, r²SCAN+rVV10 single point with Bader charges (4 atoms, 338 k-points): 11 s on 4 vCPUs (AMD EPYC)."]}}